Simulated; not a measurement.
{"formula": "Sc12Co5Sb", "space_group": "Immm", "property": "orbital make-up of the electronic states", "method": {"name": "r²SCAN, with Löwdin's projections of the states", "program": "our DFT code", "known_error": "In our tests on 61 crystals, our DFT code and VASP agreed within 0.05 eV on a centre and 1 point on a share nine times in ten, but another choice of orbitals often changes a share by 10 to 60% of itself, and typically moves a centre by 0.1 eV, or by 0.3 for an early metal's d and 0.7 for a metal's p."}, "notes": ["Our DFT code projects the states on free atoms' orbitals, made orthogonal by Löwdin's method, and our own script averages over energy, so counts and shares are approximate.", "A shell's centre is the mean energy of the middle 80% of its filled states, over all its element's atoms, and its marks are the means around their 10% and 90% points. Its count includes its share of the bonds, so a formally empty shell has one too.", "Energies are from the Fermi level, and states are counted down to −12 eV, or −17 for Sc 3d, Sb 5s and Sb 5p. A shell may have gaps between its marks, so its centre is a mean and needn't be a level. Weight in a distant band can pull a mark far out, and the centre too.", "Densities of states are of both spins, and are converged to about 5%, except beside narrow peaks and in dips. Those at the Fermi level are averaged over about 0.1 eV, so beside a steep edge they take in its tail.", "The rest of the states lies in shells that aren't named, such as most elements' outer s, or in no orbital, as between the atoms. Most metals' empty p shells aren't projected on, so their neighbours' counts and shares take in part of that weight.", "The d shell of Sc is wide enough to take in part of the neighbours' states, so its weight in the filled states and at the Fermi level can be too high.", "These states are calculated without spin–orbit coupling, which would split Sb 5p.", "The remaining notes are on the crystal's structure and ground state.", "r²SCAN can give a metal moments that are too large, or that the real one lacks, and can choose the wrong order."], "values": {"filled_shells": {"Sc 3d": {"electrons_per_atom": 1.9, "centre_eV": -1.5, "lower_mark_eV": -3.2, "upper_mark_eV": -0.3}, "Co 3d": {"electrons_per_atom": 8.0, "centre_eV": -1.91, "lower_mark_eV": -2.9, "upper_mark_eV": -0.9}, "Sb 5s": {"electrons_per_atom": 1.6, "centre_eV": -10.2, "lower_mark_eV": -10.2, "upper_mark_eV": -7.9}, "Sb 5p": {"electrons_per_atom": 4.1, "centre_eV": -3.41, "lower_mark_eV": -4.6, "upper_mark_eV": -1.5}}, "states_at_the_fermi_level_per_eV_per_atom": 0.56, "mean_states_per_eV_per_atom_in_ranges_from_the_fermi_level": {"−1.5 to 0 eV": 1.05, "−0.3 to 0 eV": 0.48, "0 to 0.3 eV": 0.6, "0 to 1.5 eV": 1.17}, "shares_at_the_fermi_level_percent": {"Sc 3d": 62, "Co 3d": 17, "Sb 5p": 1, "the rest": 20}, "states_at_the_fermi_level_per_eV_per_atom_of_its_element": {"Sc 3d": 0.52, "Co 3d": 0.35, "Sb 5s": 0.007, "Sb 5p": 0.08}}, "structure": {"cell": {"a": 8.738, "b": 8.761, "c": 9.154}, "sites": [["Sc", "8l", 0, 0.201, 0.219], ["Sc", "8m", 0.3033, 0, 0.3123], ["Sc", "8n", 0.2781, 0.1829, 0], ["Co", "2a", 0, 0, 0], ["Co", "4g", 0, 0.3681, 0], ["Co", "4j", 0.5, 0, 0.117], ["Sb", "2c", 0.5, 0.5, 0]], "relaxed_in": "r²SCAN", "starting_structure": "a calculated one from the Alexandria database"}, "ground_state": {"method": "r²SCAN", "program": "our DFT code", "energy_above_hull_meV_per_atom": 0, "magnetic_order": "ferrimagnetic", "kind_of_order_is_decided_in_this_method": false}, "notes_on_the_results": {"notes": ["Within 1.5 eV of the Fermi level the density of states, per eV and atom and averaged over about 0.1 eV, is highest (1.73) at the lower end of that range. Within 1.5 eV of the Fermi level it is lowest (0.46) at −0.20 eV."]}, "run_times": {"this_property": ["Our DFT code, r²SCAN single point with density of states (36 atoms, 75 k-points, 486-point k-mesh for the density of states, spin-polarised): 23 min on 32 vCPUs (Intel Xeon)."]}}